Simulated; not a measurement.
{"formula": "CeFe4P12", "space_group": "Im-3", "property": "point defect", "of": {"defect": "N on P's site"}, "method": {"name": "r²SCAN supercell at one k-point, searched from several starting structures in PBEsol, corrected for its size, and set against HSE06's band edges", "program": "VASP 6.6.1, with our DFT code for the band edges and the permittivity, and pydefect 0.10.1 for the correction"}, "notes": ["An electron that might trap itself beside it wasn't sought. Only the nearest neighbours are listed, so longer bonds may be left out.", "The remaining notes are on the crystal's structure and ground state.", "r²SCAN leaves the 4f electron of trivalent Ce at the Fermi level, which can make an insulator a metal. A partly filled 4f shell has several states in r²SCAN, and a calculation can end in one that is up to 0.1 eV per atom above the lowest."], "caution": "Some of these results are doubtful; see the notes after them.", "structure": {"cell": {"a": 7.761}, "sites": [["Ce", "2a", 0, 0, 0], ["Fe", "8c", 0.25, 0.25, 0.25], ["P", "24g", 0, 0.151, 0.3513]], "relaxed_in": "r²SCAN", "starting_structure": "a calculated one from the Materials Project"}, "values": {"stable_charges": null, "transition_levels": null, "formation_energy_with_fermi_level_at_valence_band_top_eV": null, "formation_energy_with_fermi_level_in_mid_gap_eV": null}, "ground_state": {"method": "r²SCAN", "program": "our DFT code", "energy_above_hull_meV_per_atom": 0, "magnetic_order": "none"}, "notes_on_the_results": {"notes": ["Charges from +4 to −2 were calculated, in a supercell of 68 atoms whose images lie 11.0 Å apart. There, at one mean-value k-point, away from Γ, VASP relaxed 24 defect structures with PBEsol, and then, with r²SCAN, the best at each charge that the defect held. A relaxation stops, often at its first step in the second functional, once it is predicted to gain under 4 meV more in the first or 8 meV in the second, and that gain is counted. One that runs out of steps may have up to 50 meV left. The size correction (after Kumagai and Oba) uses a static permittivity of 38.", "The band edges are HSE06's, by our DFT code, 1.2 eV apart. Aligned by the mean electrostatic potential, HSE06's valence-band top lies 0.43 eV below r²SCAN's, and its conduction-band bottom 0.16 eV above r²SCAN's, whose gap is 0.56 eV with the supercell's settings. Unless it is said below, a deep level stays put while those edges move, so its depth changes by that edge's shift.", "The defect's levels aren't settled, since not every starting structure settled in the search for a distortion that traps a hole there.", "What follows is what came out all the same, and none of it is settled. As the Fermi level rises through the gap, the defect's charge goes from +1 to 0, then −1. (+1/0) lies 0.42 eV above the valence-band top and 0.73 eV below the conduction-band bottom. (0/−1) lies 0.63 eV above the valence-band top and 0.53 eV below the conduction-band bottom.", "At a charge of 0, it has 1 P at 1.76 Å and 2 Fe at 2.19 Å, where P had 2 Fe at 2.23 Å and 2 P at 2.31 to 2.34 Å (of which 1 P is now 2.97 Å away), and lies 0.5 Å off the site. At a charge of −1, with one unpaired electron and 67% of the atoms' spin on one Ce and two Fe, it has 1 P at 1.73 Å and 2 Fe at 2.20 Å, where P had 2 Fe at 2.23 Å and 2 P at 2.31 to 2.34 Å (of which 1 P is now 3.09 Å away), and lies 0.6 Å off the site. At a charge of +1, with one unpaired electron and 57% of the atoms' spin on two Fe, it has 1 P at 1.77 Å and 2 Fe at 2.10 Å, where P had 2 Fe at 2.23 Å and 2 P at 2.31 to 2.34 Å (of which 1 P is now 3.09 Å away), and lies 0.6 Å off the site.", "Formation energy, not settled: 2.83 eV with the Fermi level in mid-gap (2.41 eV at the valence-band top and 2.30 eV at the conduction-band bottom), under the conditions of growth that favour the defect most, with chemical potentials, counted from the elements at 0 K, of −1.03 eV for N and −0.42 eV for P, in equilibrium with N₂ gas at 1000 K and 1 bar, solid FeP from the Materials Project and solid Ce₂P₃N₇ from OQMD.", "At a charge of −1 the defect can capture a hole from the valence-band top, which frees 0.63 eV. Its luminescence isn't settled, since its levels aren't, so these numbers are only for information. The atoms then move, by 0.8 amu^½ Å in mass-weighted distance, and give 0.08 eV to phonons, so the emission peaks at 0.54 eV. Of that relaxation, 0.03 eV is the correction for the cell's size, mostly for the ions' polarisation beyond it. The motion and its forces are only those within the cell. They relax too little within the cell for the phonons' energy to be told from noise, but by a classical estimate the band is 0.16 eV wide at half its height at 300 K. As it came, that energy is 44 meV, for a Huang–Rhys factor of 1.9, which is only for information. The two states' parabolas cross 0.88 eV up, which is the classical barrier to capture without light. Any error in HSE06's gap passes into these energies.", "Much of the conduction-band bottom lies on Ce, whose 4f levels r²SCAN misplaces, so the defect's levels are less sure than usual. Not every starting structure settled in the search for a distortion that traps a hole at a charge of 0, so a lower state at a charge of +1 may have been missed.", "The remaining notes are on the crystal's structure and ground state.", "At its size, the gap in r²SCAN is typically 20 to 40% too narrow, by our tests, and can be under half the real one."], "on_the_method": {"known_error": "This sort of defect wasn't checked systematically, but donors' levels deeper than 0.1 eV were 0.4 eV from measured ones on average, and anion vacancies' 0.6 eV; formation energies were 0.5 eV off for Schottky and Frenkel pairs, nearly all in halides, and a like calculation of neutral oxygen vacancies was 0.8 eV off."}}, "run_times": {"this_property": ["Our DFT code, r²SCAN single point (17 atoms, 4×4×4 k-mesh): 22 s on 4 vCPUs (Intel Xeon Platinum 8175M).", "Our DFT code, HSE06 single point with band energies (17 atoms, 4×4×4 k-mesh, bands at 1 k-point): 54 s on 16 vCPUs (Intel Xeon).", "Our DFT code, r²SCAN single point with band energies (17 atoms, 5×5×5 k-mesh, bands at 4 k-points): 10 s on 4 vCPUs (Intel Xeon).", "Our DFT code, r²SCAN DFPT Γ-point phonons, permittivity and Born charges with their ground state (17 atoms, 6×6×6 k-mesh, 8×8×8 k-mesh for the field's response in a reduced basis): 9.9 min on 16 vCPUs (AMD EPYC).", "pydefect, finite-size charge corrections, 29 runs: 2 to 3 s each on 4 vCPUs (AMD EPYC), summing to 77 s.", "Its runs, timed or not, include those on the perfect crystal, and any on an element, but not those behind its hull of competing phases."]}}